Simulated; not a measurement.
{"material": "amorphous SiO₂/largely crystalline HfO₂ with an oxide layer of 75% Ti and 25% Y", "family": "dipole layers between amorphous silica and largely crystalline hafnia", "design": {"dopant": "Ti", "codopant": "Y", "share": 25}, "added_cations_1e14_per_cm2": {"Ti": 5.44, "Y": 1.81}, "method": "Learned potentials made this structure. NEP89 quenched the two films, and PET-MAD relaxed them, and then, with every mass set to 25 u, melted the middle of the stack at 5000 K, held it at 3200 K for 4.5 ps, cooled it to 1400 K in 9 ps and then to 100 K, and relaxed it. r²SCAN at 500 eV (PAW, Γ point, dipole correction) then relaxed it for up to 12 steps, towards 0.12 eV/Å. Atoms tagged 0 stayed where the potentials put them, and those tagged 2 moved as one body. The undoped stacks' and crystalline oxides' values were calculated beforehand in the DFT code, with the same PAW files. A threshold shift is the vacuum step of a blank, which is the same stack with a layer of HfO₂, less this stack's.", "check_against_measurements": "This method missed its check: for six elements, differences between mean shifts were 0.32 V off, where 0.25 was allowed and predicting no change gives 0.44. That supports a large change's direction, and not its size. The other quantities are unchecked. Measured with Ti alone, in other stacks: about +0.25 V for 1 nm of its oxide (Maeng et al., Applied Physics Letters 96, 082905, 2010). Measured with Y alone, in other stacks: −0.14 V for 0.1 nm of its oxide, and −0.22 V for 0.7 nm (Zheng et al., IEEE Transactions on Electron Devices, 2022).", "limits": "There is no silicon channel, gate metal or fixed charge, and the layer was put at the interface by hand. The potentials have no explicit long-range electrostatics. PET-MAD's energies favour large dipoles more than r²SCAN's do, so it probably exaggerates differences between layers. The slab's free faces can set its gap. The melt's height is fixed by an assumed volume for each oxide, which the added thickness mostly repeats.", "note": "This is one small glass. Its step scatters from glass to glass by 0.6 to 1.2 V, depending on the layer, so only the mean of many is a prediction. A state's shares are as the DFT code divides it among the atoms, and another division would give other shares.", "zero_of_the_shifts": "The blank only adds HfO₂ to HfO₂, which should shift nothing, yet its vacuum step lies 0.26 ± 0.05 V from that of the stack with no layer, for an unknown cause. So the zero of these shifts is unsure by about that much, and those from the blank were mostly more negative than the measured ones. This layer's mean shift is negative from the blank and positive from the stack with no layer, so the calculation doesn't show which way it moves a threshold.", "threshold_shift_of_all_cells_V": {"mean": -0.105, "standard_error": 0.063, "cells": 127, "mean_from_the_stack_with_no_layer": 0.158}, "r2SCAN": {"vacuum_step_hafnia_less_silica_eV": -1.448, "slab_gap_eV": 3.176, "highest_filled_state_shares": {"Si": 0.0, "O": 0.95, "Hf": 0.04, "Ti": 0.0, "Y": 0.0}, "lowest_empty_state_shares": {"Si": 0.01, "O": 0.2, "Hf": 0.01, "Ti": 0.77, "Y": 0.0}, "threshold_shift_V": -0.574, "largest_force_left_eV_per_angstrom": 0.088, "dopants": {"Ti": {"effective_coordination_number": 4.76, "oxygen_bond_angstrom": 1.919, "share_of_its_oxygens_on_Si": 0.38, "share_of_its_oxygens_on_Hf": 0.69}, "Y": {"effective_coordination_number": 5.06, "oxygen_bond_angstrom": 2.272, "share_of_its_oxygens_on_Si": 0.36, "share_of_its_oxygens_on_Hf": 0.55}}, "Si_O_Si_bridges": 41, "oxygens_on_one_Si": 14, "O_O_bonds": 0}, "structure_from_the_learned_potentials": {"cell_angstrom": [10.5, 10.5, 29.0], "elements": "Si O Si O Si O Si Si O O O Si O Si O O O Si O O O O Si O Si O O O O Si O O O O O O Si Si Si Si Si O O O O O Si O O O O O O O O O Si O O O Si Si O O O Si O Si O O Si Si O O Hf Hf O O Hf O Hf O O O O Hf Hf O Hf O Hf O O Hf O O O O O Hf O Hf O O O O Hf O O O O Hf O O Hf O O Hf Hf O O Hf O Hf Hf O Hf O O O Hf O O O Hf O O O O O O Hf Hf O Ti O O Y Ti O O O O Ti Y O Ti O O O Ti O O O O O Ti", "tags": "01010000111111011111110110011001001011101000011110000010000101001101001012122112212112211222111221112121111122121111221112221212122122122212122211111111111111111111111", "positions_angstrom": [[3.743, 9.258, 7.278], [4.086, 4.841, 10.212], [0.996, 9.025, 6.436], [4.453, 2.159, 11.064], [5.669, 6.847, 7.444], [3.729, 0.395, 7.491], [1.188, 6.043, 6.117], [9.689, 3.949, 5.885], [5.094, 6.871, 14.455], [10.286, 6.679, 14.138], [0.649, 5.342, 16.218], [8.702, 0.943, 9.263], [2.101, 7.01, 10.118], [1.301, 3.695, 10.687], [6.398, 7.084, 8.869], [3.722, 6.559, 12.247], [6.721, 3.244, 14.76], [3.002, 5.891, 10.953], [0.127, 4.449, 9.886], [8.687, 9.993, 9.962], [9.011, 3.428, 12.464], [0.773, 2.522, 11.63], [3.985, 4.706, 6.238], [6.542, 3.117, 11.995], [9.717, 2.139, 11.752], [5.349, 4.508, 5.312], [6.988, 3.467, 7.146], [8.923, 2.096, 10.36], [1.194, 9.762, 13.559], [10.188, 5.199, 8.551], [9.614, 4.097, 7.513], [9.53, 8.646, 12.367], [8.946, 6.193, 8.835], [3.477, 3.138, 6.476], [1.953, 4.84, 11.614], [4.702, 2.614, 8.558], [6.06, 1.768, 14.9], [3.787, 6.119, 13.827], [3.983, 3.199, 9.893], [4.295, 1.884, 7.174], [7.657, 4.27, 12.022], [2.595, 9.152, 6.128], [4.532, 5.652, 7.488], [8.241, 4.316, 5.18], [0.747, 9.041, 8.047], [2.376, 3.03, 9.678], [0.933, 6.632, 15.279], [7.703, 7.64, 10.892], [2.405, 6.45, 14.581], [8.18, 1.117, 6.142], [0.695, 7.567, 5.77], [9.844, 1.242, 8.151], [0.072, 10.287, 5.948], [0.232, 5.026, 5.299], [1.121, 9.354, 10.761], [2.716, 5.594, 5.713], [6.854, 4.629, 5.994], [5.634, 1.477, 6.361], [7.288, 1.22, 8.552], [7.443, 5.463, 13.122], [9.772, 1.103, 6.5], [5.752, 1.709, 11.948], [5.046, 8.304, 6.941], [3.22, 8.6, 8.671], [7.534, 5.043, 10.58], [7.634, 6.468, 9.776], [6.85, 6.189, 6.504], [1.732, 8.516, 9.417], [0.929, 5.877, 7.728], [10.278, 2.436, 5.701], [0.288, 9.7, 12.21], [7.044, 1.832, 7.056], [9.744, 3.086, 18.158], [3.085, 3.084, 21.807], [8.287, 3.03, 19.642], [1.836, 6.576, 23.394], [5.94, 4.83, 23.817], [7.047, 4.828, 19.96], [2.9, 10.169, 19.626], [0.69, 4.827, 23.82], [1.837, 3.078, 23.394], [6.827, 1.293, 20.091], [8.335, 3.078, 21.808], [7.03, 0.465, 15.115], [6.754, 3.008, 18.274], [9.748, 8.326, 22.29], [7.087, 3.078, 23.394], [4.194, 8.33, 20.189], [2.869, 3.1, 19.689], [0.692, 8.327, 23.814], [4.499, 8.33, 22.289], [5.614, 10.08, 22.004], [6.938, 8.424, 19.799], [5.415, 8.26, 18.503], [4.258, 4.812, 20.159], [0.692, 1.329, 23.817], [8.334, 6.581, 21.807], [7.135, 0.325, 17.92], [7.052, 8.699, 13.163], [8.471, 7.258, 13.695], [3.133, 4.832, 23.766], [8.178, 6.543, 19.733], [0.362, 6.575, 22.004], [4.231, 1.369, 20.158], [1.74, 1.41, 19.476], [1.351, 10.04, 17.843], [8.157, 10.112, 19.673], [1.747, 8.483, 19.858], [0.365, 3.079, 22.003], [3.083, 10.078, 21.806], [9.535, 4.901, 20.038], [9.749, 4.826, 22.291], [4.494, 10.13, 18.328], [6.369, 8.549, 16.663], [2.826, 6.614, 19.733], [9.546, 8.312, 20.125], [8.384, 1.332, 23.765], [1.836, 10.077, 23.391], [0.365, 4.863, 18.194], [9.404, 1.232, 20.059], [9.822, 0.584, 12.265], [9.75, 1.329, 22.29], [5.941, 1.328, 23.819], [7.085, 6.579, 23.393], [0.35, 8.324, 18.34], [3.134, 8.328, 23.764], [0.683, 1.544, 17.621], [3.133, 1.33, 23.759], [4.261, 6.585, 18.299], [8.381, 4.83, 23.762], [4.499, 4.83, 22.29], [5.314, 4.742, 16.482], [8.384, 8.329, 23.766], [8.333, 10.08, 21.808], [5.572, 4.78, 18.551], [5.613, 3.079, 22.005], [3.084, 6.579, 21.807], [5.942, 8.331, 23.816], [4.287, 3.035, 18.247], [0.36, 10.078, 22.004], [8.939, 9.164, 17.872], [4.501, 1.328, 22.288], [7.087, 10.079, 23.395], [5.613, 6.581, 22.002], [6.072, 4.981, 14.898], [4.977, 1.705, 16.086], [7.603, 6.195, 15.464], [3.43, 3.152, 16.119], [1.771, 9.878, 15.365], [0.931, 8.126, 16.068], [4.24, 4.556, 14.147], [9.643, 0.818, 16.445], [6.802, 6.532, 18.133], [7.948, 7.384, 16.754], [5.521, 9.088, 14.694], [1.79, 3.332, 17.686], [5.68, 1.435, 18.672], [5.267, 1.375, 13.496], [3.409, 9.455, 15.187], [1.868, 1.282, 15.939], [7.827, 9.374, 11.507], [1.724, 4.77, 19.814], [1.419, 6.646, 18.284], [6.606, 0.394, 11.504], [8.592, 8.56, 15.397], [9.342, 6.605, 17.957], [8.24, 10.286, 16.427]]}, "structure_after_r2SCAN": {"cell_angstrom": [10.5, 10.5, 29.0], "elements": "Si O Si O Si O Si Si O O O Si O Si O O O Si O O O O Si O Si O O O O Si O O O O O O Si Si Si Si Si O O O O O Si O O O O O O O O O Si O O O Si Si O O O Si O Si O O Si Si O O Hf Hf O O Hf O Hf O O O O Hf Hf O Hf O Hf O O Hf O O O O O Hf O Hf O O O O Hf O O O O Hf O O Hf O O Hf Hf O O Hf O Hf Hf O Hf O O O Hf O O O Hf O O O O O O Hf Hf O Ti O O Y Ti O O O O Ti Y O Ti O O O Ti O O O O O Ti", "tags": "01010000111111011111110110011001001011101000011110000010000101001101001012122112212112211222111221112121111122121111221112221212122122122212122211111111111111111111111", "positions_angstrom": [[3.743, 9.258, 7.278], [4.058, 4.845, 10.1], [0.996, 9.025, 6.436], [4.332, 2.148, 11.03], [5.669, 6.847, 7.444], [3.729, 0.395, 7.491], [1.188, 6.043, 6.117], [9.689, 3.949, 5.885], [5.162, 7.007, 14.215], [10.319, 6.678, 13.862], [0.842, 5.414, 15.905], [8.705, 0.95, 9.246], [2.021, 7.006, 10.038], [1.296, 3.736, 10.682], [6.398, 7.084, 8.869], [3.825, 6.665, 11.995], [6.736, 3.337, 14.454], [3.0, 5.926, 10.823], [0.1, 4.48, 9.909], [8.707, 9.978, 9.888], [8.964, 3.432, 12.42], [0.775, 2.586, 11.655], [3.985, 4.706, 6.238], [6.54, 3.019, 11.762], [9.725, 2.169, 11.733], [5.349, 4.508, 5.312], [6.988, 3.467, 7.146], [8.952, 2.101, 10.332], [1.235, 9.826, 13.427], [10.188, 5.199, 8.551], [9.614, 4.097, 7.513], [9.549, 8.708, 12.201], [8.946, 6.193, 8.835], [3.477, 3.138, 6.476], [1.996, 4.882, 11.572], [4.702, 2.614, 8.558], [6.188, 1.84, 14.682], [3.86, 6.265, 13.582], [3.927, 3.206, 9.849], [4.295, 1.884, 7.174], [7.612, 4.202, 11.872], [2.595, 9.152, 6.128], [4.532, 5.652, 7.488], [8.241, 4.316, 5.18], [0.747, 9.041, 8.047], [2.319, 3.054, 9.629], [1.007, 6.719, 14.971], [7.771, 7.524, 10.933], [2.459, 6.657, 14.238], [8.18, 1.117, 6.142], [0.695, 7.567, 5.77], [9.844, 1.242, 8.151], [0.072, 10.287, 5.948], [0.232, 5.026, 5.299], [1.154, 9.413, 10.69], [2.716, 5.594, 5.713], [6.854, 4.629, 5.994], [5.634, 1.477, 6.361], [7.288, 1.22, 8.552], [7.386, 5.452, 12.903], [9.772, 1.103, 6.5], [5.686, 1.657, 11.792], [5.046, 8.304, 6.941], [3.22, 8.6, 8.671], [7.484, 4.953, 10.427], [7.627, 6.425, 9.746], [6.85, 6.189, 6.504], [1.721, 8.532, 9.383], [0.929, 5.877, 7.728], [10.278, 2.436, 5.701], [0.303, 9.759, 12.114], [7.044, 1.832, 7.056], [9.921, 3.21, 17.802], [3.346, 3.22, 21.442], [8.477, 3.153, 19.279], [2.098, 6.712, 23.028], [6.201, 4.967, 23.452], [7.284, 4.946, 19.609], [3.168, 10.293, 19.289], [0.951, 4.963, 23.455], [2.098, 3.215, 23.028], [7.074, 1.449, 19.7], [8.596, 3.214, 21.442], [7.228, 0.595, 14.789], [6.96, 3.159, 17.896], [10.01, 8.462, 21.924], [7.348, 3.215, 23.029], [4.427, 8.468, 19.845], [3.084, 3.22, 19.349], [0.954, 8.463, 23.449], [4.76, 8.467, 21.924], [5.875, 10.216, 21.639], [7.172, 8.571, 19.471], [5.643, 8.382, 18.183], [4.482, 4.956, 19.809], [0.953, 1.465, 23.451], [8.595, 6.718, 21.442], [7.368, 0.47, 17.543], [7.088, 8.768, 13.012], [8.519, 7.259, 13.382], [3.394, 4.968, 23.4], [8.405, 6.68, 19.383], [0.624, 6.711, 21.639], [4.485, 1.505, 19.792], [1.984, 1.495, 19.102], [1.506, 10.151, 17.377], [8.379, 10.258, 19.306], [1.99, 8.644, 19.449], [0.626, 3.215, 21.638], [3.344, 10.214, 21.441], [9.772, 5.043, 19.685], [10.011, 4.963, 21.925], [4.722, 10.246, 17.974], [6.564, 8.695, 16.342], [3.039, 6.748, 19.381], [9.787, 8.428, 19.764], [8.645, 1.468, 23.4], [2.097, 10.213, 23.026], [0.576, 4.976, 17.883], [9.668, 1.342, 19.659], [9.826, 0.625, 12.228], [10.011, 1.465, 21.924], [6.202, 1.465, 23.454], [7.346, 6.716, 23.027], [0.543, 8.432, 17.973], [3.395, 8.465, 23.399], [0.845, 1.68, 17.31], [3.394, 1.467, 23.394], [4.457, 6.738, 17.948], [8.642, 4.966, 23.397], [4.76, 4.966, 21.925], [5.45, 4.873, 16.197], [8.646, 8.466, 23.4], [8.594, 10.216, 21.443], [5.78, 4.918, 18.223], [5.874, 3.215, 21.64], [3.345, 6.715, 21.442], [6.203, 8.468, 23.451], [4.489, 3.184, 17.916], [0.622, 10.214, 21.638], [9.127, 9.277, 17.525], [4.762, 1.465, 21.923], [7.348, 10.215, 23.029], [5.874, 6.717, 21.637], [6.143, 5.114, 14.594], [5.187, 1.762, 15.939], [7.671, 6.303, 15.162], [3.573, 3.231, 15.804], [1.847, 10.006, 15.225], [0.984, 8.178, 15.792], [4.278, 4.697, 13.906], [9.875, 0.894, 16.065], [6.994, 6.679, 17.825], [8.134, 7.499, 16.414], [5.564, 9.25, 14.492], [1.979, 3.453, 17.388], [5.884, 1.588, 18.259], [5.279, 1.354, 13.369], [3.477, 9.554, 15.048], [2.047, 1.452, 15.649], [7.775, 9.372, 11.375], [1.952, 4.891, 19.496], [1.605, 6.751, 17.972], [6.489, 0.327, 11.306], [8.759, 8.635, 15.059], [9.528, 6.72, 17.595], [8.454, 10.379, 16.065]]}, "run_times": ["melt and quench of 2 cells with the learned potential PET-MAD, 64 runs (167 atoms): 3,027 to 7,310 s each on 4 vCPUs (AMD EPYC, Intel Xeon).", "r²SCAN relaxation, 128 runs (167 atoms): 113 to 884 s each on 16 vCPUs (AMD EPYC, Intel Xeon).", "HSE06 single point, 4 runs (167 atoms): 478 to 940 s each on 16 vCPUs (AMD EPYC, Intel Xeon)."]}